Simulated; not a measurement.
{"material": "amorphous Si₅₅H₂₉N₁₆ at 1.936 g/cm³", "family": "covalent amorphous films", "design": {"base": "Si", "second": "N", "second_percent": 16, "third": "H", "third_percent": 29, "fourth": null, "fourth_percent": 0, "packing": 83}, "nominal_atomic_percent": {"H": 29.0, "N": 16.0, "Si": 55.0}, "method": "One cell of this glass, which learned potentials quenched from the melt and DFT then relaxed. One cell's values scatter about the glass's. Springs hindered gas molecules from forming while it was hot, and where there is Si they also hinder any O from bonding to C or H. The density is an input. So fast a quench leaves far more dangling bonds than a real film has, and the composition may really crystallise or unmix. VASP then calculated the cells in r²SCAN+rVV10 at one k-point, without spin. A cell counts as relaxed if no force is over 0.15 eV/Å. A learned potential proposes how the ions follow a strain or a field, and directions in which it slides are pinned. That can leave one cell's modulus a fifth too high. The moduli are Voigt's averages, an upper bound. Neighbours are counted within 0.4 Å of the sum of their covalent radii but not across four-membered rings, and their means are over the atoms other than hydrogen. The mean bond length averages each kind of bond's median, and leaves out bonds to hydrogen. The formation energy is from the elements' crystals and molecules, whose runs had their own cutoff and k-meshes, with no correction. The electrons' responses are plain r²SCAN's. The spectrum is of independent electrons on a finer mesh, with the empty bands raised by HSE06's shift. The index is at 633 nm, from ε∞ in a finite field, with that spectrum's dispersion. A defect's absorption can pull a cell's index below √ε∞.", "check_against_measurements": {"summary": "Against measurements on deposited films, at their measured densities, this method's mean error, and its root-mean-square error in a change, were: Young's modulus 15% high and 31% (9 cases, and 4 with no value); index 31% high and 76% (10 cases, and 7 with no value); dielectric constant κ 4% low and 23% (13 cases, and 1 with no value). Over amorphous materials of all sorts, they were 1% high and 2% for 50 bond lengths, and 1% high and 13% for 53 coordination numbers. The index did no better than predicting no change. No formation energy or thermal conductivity was compared.", "properties": {"Young's modulus": {"bar": "missed, with an error in a change of 31%, against a bar of 22% and 143% for predicting no change", "least_change_taken_as_resolved": "37%"}, "dielectric constant κ": {"bar": "missed, with an error in a change of 23%, against a bar of 15% and 40% for predicting no change", "least_change_taken_as_resolved": "27%"}, "mean bond length": {"bar": "missed, with an error in a change of 2.7% among films, against a bar of 2% and 22% for predicting no change", "least_change_taken_as_resolved": "4%"}, "mean coordination number": {"bar": "missed, with an error in a change of 13% (15% among films), against a bar of 10% and 69% for predicting no change", "least_change_taken_as_resolved": "17%"}}, "failed": {"refractive index": "an error in a change of 76%, against a bar of 3.5% and 18% for predicting no change"}}, "atoms_in_the_cell": {"H": 36, "N": 20, "Si": 68}, "density_g_per_cm3": 1.936, "youngs_modulus_gpa": 60.786, "mean_coordination": 3.75, "mean_bond_length_angstrom": 2.143, "formation_energy_ev_per_atom": -0.139, "pressure_gpa": -1.271, "static_dielectric_constant": 9.037, "refractive_index": 3.011, "bulk_modulus_gpa": 34.741, "shear_modulus_gpa": 25.152, "electronic_dielectric_constant": 7.06, "hse06_gap_between_levels_at_gamma_ev": 1.014, "failures": [], "structure_from_the_learned_potential": {"cubic_cell_side_angstrom": 12.406, "positions_angstrom": {"H": [[5.296, 2.267, 2.286], [9.383, 6.365, 9.842], [1.521, 11.812, 10.397], [8.91, 4.297, 7.916], [9.008, 9.135, 12.175], [7.847, 0.372, 10.673], [3.619, 8.486, 6.861], [10.269, 5.229, 8.992], [3.088, 10.975, 6.246], [9.21, 0.974, 5.695], [5.609, 3.339, 10.003], [0.419, 10.534, 3.97], [11.245, 2.62, 6.949], [4.483, 7.097, 10.467], [8.463, 3.893, 9.966], [0.391, 1.406, 0.182], [11.248, 8.594, 1.723], [9.922, 5.948, 2.175], [2.206, 0.374, 1.788], [0.033, 0.261, 4.837], [10.431, 2.141, 10.667], [9.383, 3.068, 2.068], [4.966, 3.628, 12.332], [12.349, 10.95, 0.492], [11.554, 0.255, 10.655], [10.687, 1.057, 2.008], [7.402, 2.263, 8.258], [10.443, 7.202, 3.825], [7.33, 2.598, 0.459], [10.072, 11.09, 9.653], [10.483, 8.859, 9.503], [10.208, 0.956, 8.819], [3.144, 10.661, 4.314], [10.81, 10.845, 4.026], [11.353, 7.507, 7.688], [12.27, 11.278, 6.67]], "N": [[6.442, 5.504, 11.156], [4.709, 12.16, 1.658], [7.379, 2.843, 11.881], [2.564, 10.807, 0.138], [2.307, 6.407, 11.446], [0.191, 6.46, 2.228], [0.158, 7.31, 10.082], [2.66, 3.449, 10.513], [0.686, 2.215, 12.052], [11.556, 4.231, 0.988], [2.958, 9.932, 3.634], [11.086, 6.685, 12.318], [10.366, 2.839, 11.403], [4.017, 11.35, 10.158], [2.027, 9.284, 10.191], [8.905, 5.019, 12.405], [0.875, 8.491, 0.186], [3.305, 1.079, 11.95], [10.228, 5.817, 9.809], [0.167, 4.67, 10.815]], "Si": [[9.021, 10.927, 6.751], [7.551, 6.13, 12.371], [1.126, 10.095, 0.839], [9.207, 4.77, 6.533], [1.432, 7.917, 11.06], [0.427, 11.706, 7.991], [6.06, 6.549, 5.915], [11.937, 3.234, 4.024], [0.867, 1.492, 5.039], [3.187, 2.375, 9.141], [2.249, 8.032, 7.247], [4.305, 0.667, 10.527], [9.327, 7.974, 4.439], [2.387, 2.552, 11.999], [2.526, 10.803, 10.805], [5.527, 10.414, 10.443], [6.214, 11.411, 1.051], [5.835, 12.386, 6.509], [1.042, 7.396, 3.408], [1.839, 5.01, 10.355], [3.205, 12.28, 0.819], [3.504, 0.002, 6.365], [1.753, 1.175, 7.446], [5.925, 8.72, 4.997], [8.838, 3.639, 11.364], [0.354, 4.687, 2.179], [8.522, 1.464, 4.453], [1.163, 6.81, 5.603], [7.602, 3.442, 5.291], [8.313, 8.879, 7.749], [9.504, 10.312, 4.514], [6.04, 3.803, 11.331], [8.38, 6.963, 6.341], [1.191, 9.578, 8.608], [3.082, 6.64, 4.212], [5.74, 6.555, 9.892], [2.662, 4.127, 1.534], [4.083, 8.629, 3.606], [4.553, 3.372, 7.472], [4.88, 5.638, 7.849], [11.91, 3.444, 11.89], [7.606, 10.752, 2.965], [3.133, 6.178, 0.524], [4.631, 7.713, 1.474], [6.171, 5.016, 4.062], [12.047, 7.583, 0.996], [3.111, 1.28, 4.469], [5.702, 9.328, 0.12], [11.716, 8.284, 8.904], [6.627, 0.053, 4.253], [1.305, 4.672, 6.48], [7.422, 8.389, 3.195], [6.511, 2.204, 7.065], [3.18, 3.404, 5.515], [3.892, 4.555, 3.616], [2.495, 5.86, 8.203], [4.918, 0.96, 2.92], [10.143, 2.111, 2.913], [10.311, 5.446, 0.856], [11.585, 6.103, 10.767], [6.913, 8.636, 9.597], [10.988, 12.213, 9.354], [11.441, 3.915, 6.219], [1.313, 9.713, 3.127], [6.535, 12.37, 11.239], [7.757, 8.42, 11.786], [6.56, 6.462, 2.128], [6.765, 10.251, 6.571]]}}, "structure_relaxed_by_dft": {"cubic_cell_side_angstrom": 12.406, "positions_angstrom": {"H": [[5.247, 2.301, 2.292], [9.363, 6.359, 9.873], [1.537, 11.864, 10.383], [8.922, 4.278, 7.932], [8.988, 9.133, 12.265], [7.889, 0.389, 10.757], [3.67, 8.494, 6.857], [10.221, 5.193, 9.031], [3.081, 10.949, 6.256], [9.203, 0.948, 5.711], [5.577, 3.366, 9.964], [0.423, 10.553, 4.013], [11.267, 2.592, 6.906], [4.502, 7.186, 10.452], [8.46, 3.884, 9.94], [0.379, 1.359, 0.102], [11.249, 8.611, 1.743], [9.86, 5.934, 2.184], [2.189, 0.401, 1.812], [12.387, 0.276, 4.864], [10.421, 2.126, 10.655], [9.382, 3.027, 2.06], [4.934, 3.64, 12.307], [12.328, 10.926, 0.43], [11.62, 0.238, 10.725], [10.709, 1.026, 2.025], [7.414, 2.271, 8.244], [10.481, 7.182, 3.853], [7.282, 2.619, 0.448], [10.063, 11.117, 9.765], [10.495, 8.854, 9.481], [10.259, 0.985, 8.92], [3.188, 10.734, 4.188], [10.778, 10.777, 3.872], [11.365, 7.475, 7.689], [12.218, 11.246, 6.685]], "N": [[6.43, 5.521, 11.125], [4.693, 12.162, 1.681], [7.345, 2.877, 11.872], [2.537, 10.831, 0.142], [2.316, 6.405, 11.437], [0.177, 6.448, 2.234], [0.16, 7.318, 10.097], [2.66, 3.442, 10.508], [0.684, 2.216, 12.055], [11.529, 4.23, 0.976], [2.933, 9.904, 3.66], [11.08, 6.685, 12.331], [10.358, 2.837, 11.383], [4.032, 11.352, 10.182], [1.99, 9.32, 10.201], [8.892, 5.02, 12.376], [0.899, 8.471, 0.211], [3.318, 1.087, 11.966], [10.23, 5.847, 9.799], [0.172, 4.678, 10.827]], "Si": [[9.126, 10.944, 6.752], [7.53, 6.132, 12.363], [1.102, 10.103, 0.842], [9.216, 4.757, 6.546], [1.434, 7.929, 11.065], [0.384, 11.673, 8.002], [6.051, 6.56, 5.891], [11.965, 3.223, 4.015], [0.872, 1.471, 5.048], [3.18, 2.365, 9.132], [2.299, 8.035, 7.25], [4.32, 0.674, 10.536], [9.324, 7.94, 4.403], [2.387, 2.551, 12.007], [2.518, 10.835, 10.805], [5.543, 10.404, 10.429], [6.2, 11.426, 1.054], [5.86, 12.368, 6.505], [1.039, 7.395, 3.408], [1.838, 5.005, 10.352], [3.191, 12.292, 0.836], [3.527, 12.371, 6.406], [1.751, 1.12, 7.476], [5.969, 8.735, 4.947], [8.823, 3.629, 11.348], [0.333, 4.677, 2.161], [8.538, 1.468, 4.468], [1.165, 6.85, 5.616], [7.615, 3.452, 5.282], [8.354, 8.857, 7.715], [9.523, 10.288, 4.52], [6.009, 3.824, 11.3], [8.372, 6.936, 6.315], [1.206, 9.563, 8.591], [3.068, 6.638, 4.185], [5.749, 6.605, 9.879], [2.644, 4.126, 1.526], [4.082, 8.623, 3.596], [4.555, 3.38, 7.466], [4.909, 5.641, 7.854], [11.9, 3.434, 11.882], [7.607, 10.745, 2.978], [3.087, 6.219, 0.549], [4.64, 7.746, 1.466], [6.157, 5.01, 4.058], [12.037, 7.585, 1.007], [3.131, 1.252, 4.514], [5.711, 9.335, 0.114], [11.726, 8.273, 8.891], [6.617, 0.071, 4.252], [1.294, 4.695, 6.481], [7.436, 8.349, 3.141], [6.517, 2.198, 7.051], [3.151, 3.406, 5.531], [3.867, 4.542, 3.614], [2.512, 5.856, 8.206], [4.914, 0.982, 2.929], [10.161, 2.089, 2.918], [10.279, 5.444, 0.859], [11.578, 6.112, 10.774], [6.969, 8.656, 9.568], [11.008, 12.209, 9.437], [11.439, 3.91, 6.207], [1.292, 9.726, 3.144], [6.552, 12.365, 11.23], [7.761, 8.426, 11.794], [6.534, 6.438, 2.11], [6.859, 10.256, 6.532]]}}, "run_times": ["melt and quenches on learned NEPs in LAMMPS, and an anneal on PET-MAD-S 1.6, 6 runs (124 to 125 atoms): 5,437 to 7,104 s each on 4 vCPUs (AMD EPYC).", "r²SCAN+rVV10 relaxation in VASP, 6 runs (124 to 125 atoms): 356 to 2,829 s each on 16 vCPUs (AMD EPYC, Intel Xeon).", "r²SCAN response to a field in VASP, 4 runs (124 to 125 atoms): 1,520 to 2,494 s each on 16 vCPUs (AMD EPYC, Intel Xeon).", "r²SCAN+rVV10 force constants in VASP, 4 runs (124 to 125 atoms): 597 to 1,259 s each on 16 vCPUs (AMD EPYC, Intel Xeon).", "r²SCAN+rVV10 elastic constants in VASP, 6 runs (124 to 125 atoms): 1,309 to 1,789 s each on 16 vCPUs (AMD EPYC, Intel Xeon).", "HSE06 levels in VASP, 4 runs (124 to 125 atoms): 104 to 150 s each on 16 vCPUs (AMD EPYC, Intel Xeon).", "r²SCAN optical spectrum in VASP, 4 runs (124 to 125 atoms): 506 to 865 s each on 16 vCPUs (AMD EPYC, Intel Xeon).", "r²SCAN response to a field in VASP (again, by damped steps, as the Born charges had missed their sum rule) (125 atoms): 5,802 s on 16 vCPUs (AMD EPYC)."]}